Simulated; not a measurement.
{"formula": "CuScHfS4", "space_group": "Imma", "property": "point defect", "of": {"defect": "S vacancy", "site": ["S", "8i", 0.2442, 0.25, 0.0066]}, "method": {"name": "DD-RSH-CAM supercell at one k-point, with the atoms held where r²SCAN left them after a search in PBEsol, and corrected for its size", "program": "VASP 6.6.1, with our DFT code for the band gap and the permittivities, and pydefect 0.10.1 for the correction", "known_error": "Seven anion vacancies' levels were 0.2 eV from measured ones on average."}, "notes": ["A shallow level's depth isn't the hybrid's own, since the model takes its mass and permittivity from the study in r²SCAN.", "The remaining notes are on the crystal's structure and ground state.", "r²SCAN puts Cu's and Ag's filled d levels too high, so such a compound's gap is typically 0.6 to 1.1 eV too narrow, and can close."], "caution": "Some of these results are doubtful; see the notes after them.", "structure": {"cell": {"a": 7.343, "b": 7.343, "c": 10.401}, "sites": [["Cu", "4e", 0, 0.25, 0.6202], ["Sc", "4a", 0, 0, 0], ["Hf", "4c", 0.25, 0.25, 0.25], ["S", "8h", 0, 0.0076, 0.2493], ["S", "8i", 0.2442, 0.25, 0.0066]], "relaxed_in": "r²SCAN", "starting_structure": "a calculated one from the Alexandria database"}, "values": {"host_band_gap_eV": 1.2, "stable_charges": [2, 1, 0], "further_charges_may_be_stable": true, "transition_levels": [{"charges": "+2/+1", "above_valence_band_eV": 1.17, "below_conduction_band_eV": 0.03, "kind": "shallow donor"}, {"charges": "+1/0", "above_valence_band_eV": 1.2, "below_conduction_band_eV": 0.0, "kind": "shallow donor"}]}, "ground_state": {"method": "r²SCAN", "program": "our DFT code", "energy_above_hull_meV_per_atom": 0, "magnetic_order": "none"}, "notes_on_the_results": {"notes": ["Those differ slightly, which adds to the error of any difference between the runs, and can by itself fail a check.", "Charges from +2 to 0 were calculated, in a supercell of 56 atoms whose images lie 10.4 Å apart. There, at one mean-value k-point, away from Γ, VASP relaxed six defect structures with PBEsol, and then, with r²SCAN, the best at each charge that the defect held. A relaxation stops, often at its first step in the second functional, once it is predicted to gain under 4 meV more in the first or 8 meV in the second, and that gain is counted. One that runs out of steps may have up to 50 meV left. The size correction (after Kumagai and Oba) uses a static permittivity of 18 to 27 by axis, from our DFT code's perturbation theory with r²SCAN. That functional gives this crystal a direct gap of only 0.18 eV, so the permittivity is a rough one, from a coarse k-mesh that avoids the points of high symmetry. Of two sites it is on the one that is lowest at a charge of +2, by 0.20 eV in PBEsol. Its other charges were started only there, and on another site its levels may differ.", "VASP then ran DD-RSH-CAM on two of the defect's structures and on the perfect cell, with the atoms held. Those are the states that were stable in r²SCAN or might become so, and the hybrid hasn't tested any other charge. The valence-band top is the perfect cell's highest level, moved by r²SCAN's step from its k-point to the true top, and the gap of 1.2 eV is DD-RSH-CAM's by our DFT code. These values leave out spin–orbit coupling, which hardly changes the ground state's gap. DD-RSH-CAM's share of exact exchange falls from 100% at short range to 10% at long range, which is the inverse of the crystal's electronic permittivity, and is half way between at 0.4 Å. Where a band edge is made of d levels whose shell isn't full, DD-RSH-CAM's gap can be far too wide: by 1 to 3 eV in the monoxides from MnO to NiO (Liu et al., 2020, J. Phys.: Condens. Matter 32, 015502). In our tests it is 0.7 eV too wide in TiO₂, whose shell is empty, and in LiCoO₂, whose cobalt has no moment, it is 6.5 eV where HSE06 gives 4.2. In our tests DD-RSH-CAM gives Cu₂O its measured gap, but makes those of CuCl, CuBr and CuI 0.5 to 0.8 eV too wide.", "As the Fermi level rises through the gap, the defect's charge goes from +2 to +1, then 0. (+2/+1) is shallow: no deeper state of its electron was found, and a hydrogen-like model with a calculated band mass of 0.22 free-electron masses binds it by roughly 0.027 eV. (+1/0) is shallow: no deeper state of its electron was found, and a hydrogen-like model with a calculated band mass of 0.22 free-electron masses binds it by under 0.01 eV. No negative state was found to be stable in the gap.", "Counting from the valence-band top, the study from r²SCAN's energies, in HSE06's gap of 0.9 eV, has (+2/+1) shallow, about 0.027 eV from the conduction-band bottom by a hydrogen-like model; (+1/0) shallow, under 0.01 eV from the conduction-band bottom by a hydrogen-like model.", "At a charge of +2, its nearest Cu (at first 2.29 Å away) moves about 0.65 Å outwards, its nearest Hf (at first 2.53 Å away) moves about 0.35 Å outwards, and its 2 nearest Sc (at first 2.57 Å away) move about 0.3 Å outwards.", "In DD-RSH-CAM some of the charge is in a band at a charge of +1, so that state is left out.", "No run was made at a negative charge, since the search stops where PBEsol shows no level of the defect's own for more electrons, so such a state isn't ruled out.", "These further numbers aren't settled. A state at a charge of +1 isn't counted, since some of the charge is in a band. If it is counted, then by DD-RSH-CAM's own states, at +2 and +1, (+2/+1) lies 0.24 eV inside the conduction band. The energy of so spread an electron depends on the cell. At its one k-point, the perfect crystal's lowest empty level lies 0.50 eV above the conduction-band bottom, and the electron gains up to 0.17 eV by exchange with itself."]}, "run_times": {"this_property": ["Our DFT code, r²SCAN DFPT permittivity and Born charges with their ground state (14 atoms, 5×5×5 k-mesh, 9×9×9 k-mesh for the density and further k-points of its own for the field's response): 3.2 min on 16 vCPUs (Intel Xeon).", "Our DFT code, RPA@r²SCAN dielectric matrix at one q-point with its ground state (14 atoms, 4 k-points, 1,170 empty bands, 150 eV screening cutoff): 77 s on 16 vCPUs (Intel Xeon).", "Our DFT code, DD-RSH-CAM single point (14 atoms, 4×4×4 k-mesh): 3.1 min on 16 vCPUs (Intel Xeon).", "Our DFT code, r²SCAN single point (14 atoms, 3×3×3 k-mesh): 8 s on 4 vCPUs (Intel Xeon).", "Our DFT code, HSE06 single point, 2 runs (14 atoms, 4×4×4 k-mesh): 56 to 70 s each on 16 vCPUs (Intel Xeon).", "Our DFT code, HSE06 single point with band energies (14 atoms, 4×4×4 k-mesh, bands at 4 k-points): 2.4 min on 16 vCPUs (Intel Xeon).", "Our DFT code, r²SCAN single point with band energies (14 atoms, 4×4×4 k-mesh, bands at 4 k-points): 14 s on 4 vCPUs (Intel Xeon).", "Our DFT code, r²SCAN DFPT permittivity and Born charges with their ground state (14 atoms, 3×3×3 k-mesh): 2.5 min on 16 vCPUs (Intel Xeon).", "Our DFT code, r²SCAN DFPT Γ-point phonons with their ground state (14 atoms, 3×3×3 k-mesh): 11 min on 16 vCPUs (Intel Xeon).", "pydefect, finite-size charge corrections, 7 runs: 2 to 3 s each on 4 vCPUs (AMD EPYC), summing to 16 s.", "Its runs, timed or not, include those on the perfect crystal, and the semilocal search for the defect's structures."]}}